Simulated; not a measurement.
{"formula": "PtAuZn6", "space_group": "R-3m", "property": "Bader charges", "method": {"name": "r²SCAN, with Bader's analysis of the density", "program": "our DFT code", "known_error": "In our tests on over 100 crystals, our DFT code's and VASP's mean charges of an element differed by 0.01 e in the median, and by about 0.3 e at most, in perchlorates, where our DFT code's match a calculation with all the electrons."}, "notes": ["Sites are numbered by element in the order of the structure's list, and are given only where an element's atoms differ by 0.05 e or more.", "A Bader charge is not an oxidation state: in a salt it's usually smaller, and in an alloy it also counts how the atoms share the space.", "Our own script averages the atoms' charges, and gives any maximum of the density on a bond between two like atoms of a non-metal or metalloid to those atoms.", "Electrons between the atoms, as in an electride, count as an atom's unless the density has a maximum there.", "The values leave out spin–orbit coupling."], "structure": {"cell": {"a": 4.334, "c": 21.331}, "sites": [["Pt", "3a", 0, 0, 0], ["Au", "3b", 0, 0, 0.5], ["Zn", "6c", 0, 0, 0.1232], ["Zn", "6c", 0, 0, 0.2522], ["Zn", "6c", 0, 0, 0.3738]], "relaxed_in": "r²SCAN", "starting_structure": "a calculated one from the Alexandria database"}, "values": {"mean_charges_e": {"Pt": -1.18, "Au": -0.99, "Zn": 0.36}, "charges_of_unlike_sites_e": {"Zn1": 0.38, "Zn2": 0.29, "Zn3": 0.41}, "mean_basin_volumes_Å3": {"Pt": 20.9, "Au": 21.1, "Zn": 12.3}}, "ground_state": {"method": "r²SCAN", "program": "our DFT code", "energy_above_hull_meV_per_atom": 84, "magnetic_order": "none"}, "run_times": {"this_property": ["Our DFT code, r²SCAN single point with Bader charges (8 atoms, 864 k-points): 38 s on 4 vCPUs (Intel Xeon)."]}}